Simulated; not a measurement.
{"formula": "Mg6NiAg2", "space_group": "P-62m", "property": "Bader charges", "method": {"name": "r²SCAN, with Bader's analysis of the density", "program": "our DFT code", "known_error": "In our tests on over 100 crystals, our DFT code's and VASP's mean charges of an element differed by 0.01 e in the median, and by about 0.3 e at most, in perchlorates, where our DFT code's match a calculation with all the electrons."}, "notes": ["A Bader charge is not an oxidation state: in a salt it's usually smaller, and in an alloy it also counts how the atoms share the space.", "Our own script averages the atoms' charges, and gives any maximum of the density on a bond between two like atoms of a non-metal or metalloid to those atoms.", "Electrons between the atoms, as in an electride, count as an atom's unless the density has a maximum there."], "structure": {"cell": {"a": 7.78, "c": 3.184}, "sites": [["Mg", "3f", 0.3821, 0, 0], ["Mg", "3g", 0.7395, 0, 0.5], ["Ni", "1a", 0, 0, 0], ["Ag", "2d", "1/3", "2/3", 0.5]], "relaxed_in": "r²SCAN", "starting_structure": "a calculated one from the Alexandria database"}, "values": {"mean_charges_e": {"Mg": 1.43, "Ni": -3.55, "Ag": -2.52}, "mean_basin_volumes_Å3": {"Mg": 7.5, "Ni": 41.5, "Ag": 40.1}}, "ground_state": {"method": "r²SCAN", "program": "our DFT code", "energy_above_hull_meV_per_atom": 35, "magnetic_order": "none"}, "run_times": {"this_property": ["Our DFT code, r²SCAN single point with Bader charges (9 atoms, 735 k-points): 34 s on 4 vCPUs (AMD EPYC)."]}}